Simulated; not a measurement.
{"series": "Core levels after adsorption of compounds of Co on bare Co(0001)", "what_changes": "the ligands", "about": "These values are gathered from the members' own records, and the series may have further members that aren't given here. A pair of members is compared in the methods that have both. The methods disagree on it if two put it in opposite orders, each by more than any stated margin, and it's otherwise too close to tell if one is within that margin. Signs are counted likewise. A percentage is null where the mean size is within the margin. Agreement between methods doesn't show that they're right.", "quantities": [{"quantity": "Co 2p3/2 binding energy from the Fermi level, in eV", "methods_and_checks": ["Plane-wave PAW DFT in VASP 6.6.1, as the difference of total energies with and without a core hole, corrected on a surface for the hole's periodic images. Each functional takes the same structure, which r²SCAN+rVV10 in our DFT code relaxed, mostly from a learned potential's proposal. Each element's binding energies are tied to one measured line, so the functionals' agreement on their size shows little, and it's their changes between members that test them. The runs have a frozen core, and on our test molecules r²SCAN's 2p shifts of Al, Si, P and S were on average 6 to 7% larger than all-electron PySCF's, by up to 0.6 eV, and some metals' were off by as large a share or more. A small shift whose initial- and final-state parts nearly cancel can be off by a larger one. A member with unlike atoms of an element gives the sort that its note names. Unless the quantity names an element, that atom can be of another element from one member to the next, as the one that binds comes first. Outside metals each face has its own zero, its vacuum level, so a change of binding energy between faces includes that of their potentials, and spectra wouldn't show it as it stands. Members can differ in their site and coverage, and their own records have the known errors."], "members": [{"member": "CoCp(CO)2", "note": "2p3/2 of Co in CoCp(CO)2, bonded to 7 C, and to 2 Co of the surface; its sort is unchecked against measurements", "r²SCAN": 779.1, "RPBE": 779.11, "PBEsol": 779.14}, {"member": "CoCp2", "note": "2p3/2 of Co in CoCp2, bonded to 2 C, and to 4 Co of the surface; its own record has a doubt; its sort is unchecked against measurements", "r²SCAN": 777.95, "RPBE": 777.66, "PBEsol": 777.71}], "agreement": {"margin": 0.1, "all methods": {"on_each_member's_sign": {"agree": 2, "disagree": 0}, "on_each_pair's_order": {"agree": 1, "disagree": 0}}, "RPBE against r²SCAN": {"on_each_member's_sign": {"agree": 2, "disagree": 0}, "on_each_pair's_order": {"agree": 1, "disagree": 0}, "mean_difference": -0.14, "mean_absolute_difference_as_percent_of_the_mean_size": 0.0, "mean_absolute_difference_in_changes_between_members_as_percent_of_their_mean_size": 26.1}, "PBEsol against r²SCAN": {"on_each_member's_sign": {"agree": 2, "disagree": 0}, "on_each_pair's_order": {"agree": 1, "disagree": 0}, "mean_difference": -0.1, "mean_absolute_difference_as_percent_of_the_mean_size": 0.0, "mean_absolute_difference_in_changes_between_members_as_percent_of_their_mean_size": 24.3}}}, {"quantity": "C 1s binding energy from the Fermi level, in eV", "methods_and_checks": ["Plane-wave PAW DFT in VASP 6.6.1, as the difference of total energies with and without a core hole, corrected on a surface for the hole's periodic images. Each functional takes the same structure, which r²SCAN+rVV10 in our DFT code relaxed, mostly from a learned potential's proposal. Each element's binding energies are tied to one measured line, so the functionals' agreement on their size shows little, and it's their changes between members that test them. The runs have a frozen core, and on our test molecules r²SCAN's 2p shifts of Al, Si, P and S were on average 6 to 7% larger than all-electron PySCF's, by up to 0.6 eV, and some metals' were off by as large a share or more. A small shift whose initial- and final-state parts nearly cancel can be off by a larger one. A member with unlike atoms of an element gives the sort that its note names. Unless the quantity names an element, that atom can be of another element from one member to the next, as the one that binds comes first. Outside metals each face has its own zero, its vacuum level, so a change of binding energy between faces includes that of their potentials, and spectra wouldn't show it as it stands. Members can differ in their site and coverage, and their own records have the known errors."], "members": [{"member": "CoCp(CO)2", "note": "1s of C in CoCp(CO)2, bonded to O and Co, and to 3 Co of the surface; its sort is unchecked against measurements", "r²SCAN": 285.38, "RPBE": 285.38, "PBEsol": 285.59}, {"member": "CoCp2", "note": "1s of C in CoCp2, bonded to H and 2 C, and to 3 Co of the surface; its own record has a doubt; its sort is unchecked against measurements", "r²SCAN": 284.56, "RPBE": 284.57, "PBEsol": 284.67}], "agreement": {"margin": 0.1, "all methods": {"on_each_member's_sign": {"agree": 2, "disagree": 0}, "on_each_pair's_order": {"agree": 1, "disagree": 0}}, "RPBE against r²SCAN": {"on_each_member's_sign": {"agree": 2, "disagree": 0}, "on_each_pair's_order": {"agree": 1, "disagree": 0}, "mean_difference": 0.005, "mean_absolute_difference_as_percent_of_the_mean_size": 0.0, "mean_absolute_difference_in_changes_between_members_as_percent_of_their_mean_size": 1.2}, "PBEsol against r²SCAN": {"on_each_member's_sign": {"agree": 2, "disagree": 0}, "on_each_pair's_order": {"agree": 1, "disagree": 0}, "mean_difference": 0.16, "mean_absolute_difference_as_percent_of_the_mean_size": 0.1, "mean_absolute_difference_in_changes_between_members_as_percent_of_their_mean_size": 12.2}}}, {"quantity": "shift from the substrate's own line, of a surface atom that the species has changed, in eV", "methods_and_checks": ["Plane-wave PAW DFT in VASP 6.6.1, as the difference of total energies with and without a core hole, corrected on a surface for the hole's periodic images. Each functional takes the same structure, which r²SCAN+rVV10 in our DFT code relaxed, mostly from a learned potential's proposal. Each element's binding energies are tied to one measured line, so the functionals' agreement on their size shows little, and it's their changes between members that test them. The runs have a frozen core, and on our test molecules r²SCAN's 2p shifts of Al, Si, P and S were on average 6 to 7% larger than all-electron PySCF's, by up to 0.6 eV, and some metals' were off by as large a share or more. A small shift whose initial- and final-state parts nearly cancel can be off by a larger one. A member with unlike atoms of an element gives the sort that its note names. Unless the quantity names an element, that atom can be of another element from one member to the next, as the one that binds comes first. Outside metals each face has its own zero, its vacuum level, so a change of binding energy between faces includes that of their potentials, and spectra wouldn't show it as it stands. Members can differ in their site and coverage, and their own records have the known errors."], "members": [{"member": "CoCp(CO)2", "note": "2p3/2 of surface Co bonded to 9 Co, and to 2 C of the species; its own record has a doubt; its sort is unchecked against measurements", "r²SCAN": -0.11, "RPBE": -0.13, "PBEsol": -0.15}, {"member": "CoCp2", "note": "2p3/2 of surface Co bonded to H and 9 Co, and to C of the species; its own record has a doubt; its sort is unchecked against measurements", "r²SCAN": -0.08, "RPBE": -0.12, "PBEsol": -0.13}], "agreement": {"margin": 0.1, "all methods": {"on_each_member's_sign": {"agree": 1, "disagree": 0, "too_close_to_tell": 1}, "on_each_pair's_order": {"agree": 0, "disagree": 0, "too_close_to_tell": 1}}, "RPBE against r²SCAN": {"on_each_member's_sign": {"agree": 1, "disagree": 0, "too_close_to_tell": 1}, "on_each_pair's_order": {"agree": 0, "disagree": 0, "too_close_to_tell": 1}, "mean_difference": -0.03, "mean_absolute_difference_as_percent_of_the_mean_size": null, "mean_absolute_difference_in_changes_between_members_as_percent_of_their_mean_size": null}, "PBEsol against r²SCAN": {"on_each_member's_sign": {"agree": 1, "disagree": 0, "too_close_to_tell": 1}, "on_each_pair's_order": {"agree": 0, "disagree": 0, "too_close_to_tell": 1}, "mean_difference": -0.045, "mean_absolute_difference_as_percent_of_the_mean_size": null, "mean_absolute_difference_in_changes_between_members_as_percent_of_their_mean_size": null}}}]}